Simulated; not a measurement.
{"formula": "Hf3V2Ge3", "space_group": "P6_3/mcm", "property": "electric field gradients and quadrupole couplings", "method": {"name": "r²SCAN", "program": "dft", "known_error": "In our tests on 74 crystals, none a known magnet or with a U, 83 quadrupole couplings lay typically 10% from the measured ones, but small ones can be far off, and in four salts with nearly degenerate d orbitals Fe's Mössbauer splittings were mostly 1.6 to 3 times too large."}, "notes": ["The gradients are for atoms at rest. Vzz is the tensor's principal value of largest size. A coupling is the size of eQVzz/h, for the isotope's tabulated quadrupole moment Q (Stone, IAEA, INDC(NDS)-0833, 2021).", "Spin–orbit coupling is left out, which can move the gradients at and beside Hf. In our tests it moved some heavy elements' by next to nothing, and Bi's in Bi₂Se₃ by over half.", "The gradients are those of the magnetic state, whose order, uneven filling of the orbitals or slight distortion can give a site a gradient or an asymmetry that the structure's symmetry forbids. Where it makes a site's atoms differ, the largest is given. An NQR line leaves out the hyperfine field of that order, which would split it."], "caution": "Some of these results are doubtful; see the notes after them.", "values": {"sites": {"Hf": {"Vzz_1e21_V_per_m2": 9.91, "asymmetry": 0.89, "isotope": "177Hf", "quadrupole_coupling_size_MHz": 808, "highest_NQR_line_MHz": 159}, "V": {"Vzz_1e21_V_per_m2": -1.12, "asymmetry": 0.0, "Vzz_axis": "along c (towards a neighbouring V)", "isotope": "51V", "quadrupole_coupling_size_MHz": 1.41, "highest_NQR_line_MHz": 0.302}, "Ge": {"Vzz_1e21_V_per_m2": 6.78, "asymmetry": 0.34, "isotope": "73Ge", "quadrupole_coupling_size_MHz": 32.2, "highest_NQR_line_MHz": 5.31}}}, "structure": {"cell": {"a": 7.718, "c": 5.236}, "sites": [["Hf", "6g", 0.2504, 0, 0.25], ["V", "4d", "1/3", "2/3", 0], ["Ge", "6g", 0.6034, 0, 0.25]], "relaxed_in": "r²SCAN", "starting_structure": "a calculated one from the Alexandria database"}, "ground_state": {"method": "r²SCAN", "program": "dft", "energy_above_hull_meV_per_atom": 6, "magnetic_order": "antiferromagnetic"}, "notes_on_the_results": {"notes": ["By Löwdin's projections, V's d orbitals hold 3.95 electrons, and dxy + dx²−y² − (dxz + dyz)/2 − dz² is −0.02, with z along the axis of Vzz. These counts move charge from anions to cations, so they compare only between sites with like neighbours, and to about 0.03 electron. A positive imbalance makes Vzz more positive, but uneven p orbitals, which aren't counted, often outweigh it.", "At Hf and Ge, a coarser mesh of k-points may change the gradient by up to a quarter, or by 0.04 × 10²¹ V/m² where it is small.", "Where the asymmetry is near 1, Vzz's sign and axis say little.", "The remaining notes are on the crystal's structure and ground state.", "Only some starts reach its moments, and DFT often gives such a metal moments that the real one lacks, so this one's may not be real."]}, "run_times": {"this_property": ["r²SCAN single point with electric field gradients, 2 runs (16 atoms, spin-polarised): 83 s (972 k-points) and 2.7 min (490 k-points) on 16 vCPUs.", "r²SCAN single point (16 atoms, 490 k-points, spin-polarised): 83 s on 16 vCPUs (AMD EPYC).", "Together these used 87 vCPU-minutes."]}}